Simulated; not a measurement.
{"material": "amorphous SiO₂/largely crystalline HfO₂ with an oxide layer of 75% Rb and 25% Ta", "family": "dipole layers between amorphous silica and largely crystalline hafnia", "design": {"dopant": "Ta", "codopant": "Rb", "share": 75}, "added_cations_1e14_per_cm2": {"Rb": 5.44, "Ta": 1.81}, "method": "Learned potentials made this structure. NEP89 quenched the two films, and PET-MAD relaxed them, and then, with every mass set to 25 u, melted the middle of the stack at 5000 K, held it at 3200 K for 4.5 ps, cooled it to 1400 K in 9 ps and then to 100 K, and relaxed it. r²SCAN at 500 eV (PAW, Γ point, dipole correction) then relaxed it for up to 12 steps, towards 0.12 eV/Å. Atoms tagged 0 stayed where the potentials put them, and those tagged 2 moved as one body. The undoped stacks' and crystalline oxides' values were calculated beforehand in the DFT code, with the same PAW files. A threshold shift is the vacuum step of a blank, which is the same stack with a layer of HfO₂, less this stack's.", "check_against_measurements": "This method missed its check: for six elements, differences between mean shifts were 0.32 V off, where 0.25 was allowed and predicting no change gives 0.44. That supports a large change's direction, and not its size. The other quantities are unchecked. No measured shift was compared for Rb.", "limits": "There is no silicon channel, gate metal or fixed charge, and the layer was put at the interface by hand. The potentials have no explicit long-range electrostatics. PET-MAD's energies favour large dipoles more than r²SCAN's do, so it probably exaggerates differences between layers. The slab's free faces can set its gap. The melt's height is fixed by an assumed volume for each oxide, which the added thickness mostly repeats.", "note": "This is one small glass. Its step scatters from glass to glass by 0.6 to 1.2 V, depending on the layer, so only the mean of many is a prediction. A state's shares are as the DFT code divides it among the atoms, and another division would give other shares.", "zero_of_the_shifts": "The blank only adds HfO₂ to HfO₂, which should shift nothing, yet its vacuum step lies 0.26 ± 0.05 V from that of the stack with no layer, for an unknown cause. So the zero of these shifts is unsure by about that much, and those from the blank were mostly more negative than the measured ones.", "threshold_shift_of_all_cells_V": {"mean": -1.514, "standard_error": 0.102, "cells": 122, "mean_from_the_stack_with_no_layer": -1.242}, "r2SCAN": {"vacuum_step_hafnia_less_silica_eV": 0.836, "slab_gap_eV": 3.439, "highest_filled_state_shares": {"Si": 0.0, "O": 0.95, "Hf": 0.05, "Rb": 0.0, "Ta": 0.0}, "lowest_empty_state_shares": {"Si": 0.23, "O": 0.65, "Hf": 0.0, "Rb": 0.12, "Ta": 0.0}, "threshold_shift_V": -2.376, "largest_force_left_eV_per_angstrom": 0.104, "dopants": {"Rb": {"effective_coordination_number": 4.45, "oxygen_bond_angstrom": 2.87, "share_of_its_oxygens_on_Si": 0.41, "share_of_its_oxygens_on_Hf": 0.59}, "Ta": {"effective_coordination_number": 4.79, "oxygen_bond_angstrom": 1.948, "share_of_its_oxygens_on_Si": 0.18, "share_of_its_oxygens_on_Hf": 0.73}}, "Si_O_Si_bridges": 46, "oxygens_on_one_Si": 4, "O_O_bonds": 0}, "structure_from_the_learned_potentials": {"cell_angstrom": [10.5, 10.5, 30.0], "elements": "Si O Si O O O O Si Si Si O Si Si O O O O O Si O O O Si Si O O Si O O Si Si O Si O O O O O Si O O Si O O O O O Si Si O O O O Si Si O O O O O O Si Si O O O O Si O Si O O O Hf Hf O Hf Hf O Hf Hf O O O O O O O O O Hf Hf Hf O O O O O O O Hf Hf Hf Hf O O O O Hf O O O Hf O O Hf O O O O O Hf O O O O O Hf O O O O Hf O Hf Hf Hf Hf O O O O O Hf O O Rb O Ta O O Ta Rb O Rb O Rb O Rb Rb", "tags": "1111100100001101100111010101011000010011100001010010110000011100101110112221112112112111112221111212111212121111121222121121221211121111121112211111111111111111", "positions_angstrom": [[6.251, 6.927, 9.7], [9.346, 9.711, 12.487], [1.68, 4.287, 10.73], [3.387, 1.493, 12.213], [7.389, 0.334, 10.177], [4.228, 0.771, 6.157], [3.615, 0.023, 8.512], [10.382, 6.642, 10.289], [8.544, 1.323, 6.273], [1.654, 8.799, 6.777], [7.317, 7.693, 6.254], [6.32, 3.353, 6.309], [8.36, 5.802, 13.772], [7.478, 3.713, 10.076], [10.498, 6.438, 8.698], [8.908, 6.086, 10.562], [6.452, 5.965, 11.013], [3.289, 8.769, 6.608], [4.272, 9.977, 7.127], [6.622, 8.435, 10.049], [1.97, 1.177, 9.989], [9.629, 5.347, 14.652], [1.027, 1.058, 5.988], [6.068, 3.207, 9.335], [3.034, 5.487, 8.174], [5.212, 2.292, 10.34], [7.544, 6.204, 6.897], [0.218, 8.159, 10.856], [8.376, 9.32, 8.137], [4.989, 1.445, 11.737], [7.784, 5.026, 11.011], [3.107, 3.1, 7.283], [0.102, 6.146, 7.119], [7.594, 2.522, 5.724], [7.888, 10.376, 5.857], [8.128, 4.676, 12.549], [9.104, 5.886, 6.59], [1.35, 9.315, 8.319], [1.937, 1.469, 11.539], [9.896, 0.024, 9.969], [0.85, 5.619, 11.118], [2.081, 4.222, 7.818], [1.308, 1.248, 7.594], [0.946, 4.78, 6.811], [2.177, 1.953, 5.21], [1.076, 0.145, 12.026], [8.712, 1.345, 7.917], [6.518, 9.714, 11.013], [7.343, 9.203, 6.857], [6.665, 4.953, 6.317], [5.89, 1.889, 12.93], [1.139, 9.95, 5.73], [5.057, 10.363, 11.227], [3.989, 5.471, 9.451], [8.544, 0.18, 9.041], [5.803, 9.532, 7.249], [6.145, 2.661, 7.788], [0.892, 7.412, 6.469], [7.179, 6.339, 8.476], [8.514, 7.318, 13.192], [1.37, 3.793, 9.225], [10.386, 9.717, 11.288], [2.012, 0.276, 8.705], [4.918, 3.121, 5.472], [3.238, 4.831, 10.774], [10.025, 1.533, 5.628], [1.36, 3.009, 11.727], [8.242, 8.915, 13.39], [5.23, 4.551, 9.104], [3.613, 2.255, 5.983], [4.619, 6.956, 9.563], [6.889, 9.253, 12.521], [1.966, 9.492, 22.941], [8.972, 7.82, 24.071], [0.233, 5.384, 22.463], [1.966, 6.254, 18.625], [9.018, 2.358, 21.754], [9.106, 2.067, 17.872], [8.981, 4.394, 22.968], [3.805, 5.129, 18.739], [5.459, 7.746, 20.205], [7.223, 6.576, 24.199], [3.658, 8.677, 20.618], [7.348, 8.771, 20.426], [5.47, 1.428, 23.645], [2.307, 3.777, 19.415], [7.398, 6.051, 20.409], [5.193, 4.057, 19.686], [10.485, 0.419, 17.689], [1.894, 1.259, 19.751], [3.713, 0.093, 23.478], [7.214, 0.092, 23.49], [5.469, 7.829, 24.065], [5.005, 6.776, 18.571], [3.706, 3.358, 21.667], [8.226, 9.53, 14.847], [0.548, 9.062, 15.973], [3.724, 9.015, 24.781], [9.11, 3.648, 19.35], [8.973, 1.424, 23.661], [0.292, 10.396, 19.679], [9.192, 9.215, 16.768], [3.737, 0.048, 19.71], [3.733, 5.387, 22.461], [5.319, 1.325, 20.064], [1.972, 1.428, 23.643], [3.609, 6.106, 20.606], [1.961, 6.922, 22.264], [0.452, 4.576, 19.116], [3.547, 0.839, 21.652], [7.869, 0.133, 17.518], [7.29, 0.945, 21.632], [1.977, 2.41, 21.789], [5.483, 4.401, 22.958], [0.112, 6.088, 20.495], [0.212, 0.09, 23.488], [5.463, 6.921, 22.259], [3.722, 6.574, 24.202], [9.064, 1.043, 19.833], [0.218, 9.01, 24.79], [0.486, 3.025, 17.706], [7.014, 0.334, 19.503], [7.212, 9.013, 24.79], [7.025, 5.203, 17.558], [1.982, 4.398, 22.96], [0.223, 6.57, 24.208], [7.256, 3.458, 21.355], [7.238, 5.385, 22.461], [0.259, 3.486, 21.289], [7.127, 2.281, 18.558], [0.308, 8.67, 20.797], [5.471, 9.493, 22.929], [7.092, 4.202, 19.262], [5.452, 9.518, 19.022], [2.387, 2.426, 17.741], [8.983, 7.618, 20.316], [5.457, 2.47, 21.817], [1.968, 7.824, 24.07], [1.935, 1.252, 15.992], [9.994, 5.531, 17.611], [0.218, 0.928, 21.66], [8.975, 6.917, 22.263], [8.966, 9.488, 22.944], [1.984, 7.529, 20.207], [3.542, 0.725, 17.802], [3.279, 9.092, 15.81], [5.084, 4.419, 13.47], [7.135, 5.643, 14.802], [8.53, 5.376, 16.446], [8.6, 3.33, 16.364], [9.515, 8.681, 18.704], [2.031, 10.026, 16.738], [5.757, 1.632, 16.087], [8.522, 7.345, 16.484], [9.345, 2.264, 13.914], [1.969, 9.287, 18.716], [1.449, 6.453, 15.903], [3.527, 3.917, 17.08], [3.286, 9.063, 13.141], [5.817, 8.095, 16.399]]}, "structure_after_r2SCAN": {"cell_angstrom": [10.5, 10.5, 30.0], "elements": "Si O Si O O O O Si Si Si O Si Si O O O O O Si O O O Si Si O O Si O O Si Si O Si O O O O O Si O O Si O O O O O Si Si O O O O Si Si O O O O O O Si Si O O O O Si O Si O O O Hf Hf O Hf Hf O Hf Hf O O O O O O O O O Hf Hf Hf O O O O O O O Hf Hf Hf Hf O O O O Hf O O O Hf O O Hf O O O O O Hf O O O O O Hf O O O O Hf O Hf Hf Hf Hf O O O O O Hf O O Rb O Ta O O Ta Rb O Rb O Rb O Rb Rb", "tags": "1111100100001101100111010101011000010011100001010010110000011100101110112221112112112111112221111212111212121111121222121121221211121111121112211111111111111111", "positions_angstrom": [[6.243, 6.912, 9.705], [9.37, 9.441, 12.568], [1.662, 4.252, 10.723], [3.349, 1.454, 12.203], [7.36, 0.331, 10.152], [4.228, 0.771, 6.157], [3.615, 0.023, 8.512], [10.36, 6.602, 10.294], [8.544, 1.323, 6.273], [1.654, 8.799, 6.777], [7.317, 7.693, 6.254], [6.32, 3.353, 6.309], [8.194, 5.516, 13.798], [7.465, 3.7, 10.008], [10.498, 6.438, 8.698], [8.881, 6.061, 10.546], [6.444, 5.943, 10.993], [3.289, 8.769, 6.608], [4.272, 9.977, 7.127], [6.608, 8.43, 10.011], [1.93, 1.13, 10.007], [9.441, 4.991, 14.67], [1.027, 1.058, 5.988], [6.04, 3.196, 9.34], [3.034, 5.487, 8.174], [5.189, 2.273, 10.344], [7.544, 6.204, 6.897], [0.23, 8.113, 10.822], [8.376, 9.32, 8.137], [4.955, 1.414, 11.733], [7.759, 4.987, 10.99], [3.107, 3.1, 7.283], [0.102, 6.146, 7.119], [7.594, 2.522, 5.724], [7.888, 10.376, 5.857], [8.104, 4.508, 12.471], [9.104, 5.886, 6.59], [1.35, 9.315, 8.319], [1.883, 1.431, 11.558], [9.842, -0.026, 10.03], [0.806, 5.56, 11.113], [2.081, 4.222, 7.818], [1.308, 1.248, 7.594], [0.946, 4.78, 6.811], [2.177, 1.953, 5.21], [1.007, 0.122, 12.046], [8.712, 1.345, 7.917], [6.503, 9.692, 10.999], [7.343, 9.203, 6.857], [6.665, 4.953, 6.317], [5.848, 1.785, 12.954], [1.139, 9.95, 5.73], [5.042, 10.338, 11.209], [3.977, 5.462, 9.466], [8.544, 0.18, 9.041], [5.803, 9.532, 7.249], [6.145, 2.661, 7.788], [0.892, 7.412, 6.469], [7.179, 6.339, 8.476], [8.323, 7.056, 13.234], [1.366, 3.765, 9.207], [10.352, 9.632, 11.336], [2.012, 0.276, 8.705], [4.918, 3.121, 5.472], [3.205, 4.819, 10.763], [10.025, 1.533, 5.628], [1.337, 2.978, 11.706], [8.175, 8.668, 13.403], [5.197, 4.528, 9.09], [3.613, 2.255, 5.983], [4.613, 6.942, 9.558], [6.906, 9.186, 12.478], [1.743, 8.795, 22.95], [8.749, 7.123, 24.08], [0.01, 4.687, 22.472], [1.752, 5.613, 18.624], [8.797, 1.685, 21.793], [8.894, 1.477, 17.86], [8.758, 3.697, 22.978], [3.592, 4.483, 18.756], [5.256, 7.089, 20.24], [7.0, 5.878, 24.208], [3.442, 8.003, 20.635], [7.137, 8.124, 20.472], [5.247, 0.731, 23.655], [2.093, 3.131, 19.386], [7.176, 5.401, 20.417], [4.975, 3.415, 19.674], [10.296, -0.189, 17.699], [1.681, 0.62, 19.775], [3.49, -0.604, 23.487], [6.991, -0.605, 23.499], [5.246, 7.132, 24.074], [4.796, 6.131, 18.6], [3.485, 2.676, 21.657], [8.106, 9.205, 14.885], [0.343, 8.39, 16.017], [3.502, 8.318, 24.79], [8.896, 3.06, 19.286], [8.75, 0.727, 23.67], [0.068, 9.757, 19.708], [8.994, 8.627, 16.819], [3.529, -0.622, 19.744], [3.51, 4.69, 22.47], [5.106, 0.683, 20.066], [1.748, 0.731, 23.652], [3.367, 5.422, 20.613], [1.738, 6.224, 22.274], [0.245, 3.955, 19.09], [3.337, 0.158, 21.666], [7.658, -0.476, 17.558], [7.074, 0.276, 21.648], [1.756, 1.729, 21.816], [5.26, 3.704, 22.967], [-0.102, 5.427, 20.501], [-0.011, -0.607, 23.498], [5.24, 6.223, 22.268], [3.499, 5.876, 24.211], [8.859, 0.454, 19.837], [-0.005, 8.313, 24.799], [0.284, 2.41, 17.667], [6.808, -0.293, 19.538], [6.989, 8.316, 24.799], [6.802, 4.572, 17.521], [1.759, 3.701, 22.969], [-0.0, 5.872, 24.217], [7.04, 2.788, 21.333], [7.014, 4.688, 22.47], [0.031, 2.807, 21.282], [6.916, 1.67, 18.541], [0.092, 8.021, 20.831], [5.248, 8.796, 22.938], [6.868, 3.584, 19.259], [5.255, 8.872, 19.055], [2.167, 1.777, 17.76], [8.77, 6.981, 20.358], [5.236, 1.79, 21.846], [1.746, 7.127, 24.079], [1.789, 0.568, 15.968], [9.791, 4.96, 17.593], [-0.008, 0.246, 21.675], [8.752, 6.22, 22.272], [8.743, 8.791, 22.953], [1.76, 6.861, 20.236], [3.32, 0.074, 17.837], [3.06, 8.403, 15.866], [4.69, 3.79, 14.545], [6.939, 5.212, 14.746], [8.334, 4.811, 16.452], [8.412, 2.777, 16.322], [9.292, 8.095, 18.754], [1.812, 9.364, 16.781], [5.561, 0.861, 16.266], [8.253, 6.805, 16.517], [8.638, 1.887, 13.741], [1.746, 8.646, 18.747], [1.325, 5.833, 15.867], [3.335, 3.256, 17.061], [3.283, 9.238, 13.382], [5.595, 7.48, 16.478]]}, "run_times": ["melt and quench of 2 cells with the learned potential PET-MAD, 64 runs (160 atoms): 2,483 to 6,581 s each on 4 vCPUs (AMD EPYC, Intel Xeon).", "r²SCAN relaxation, 122 runs (160 atoms): 119 to 1,539 s each on 16 vCPUs (AMD EPYC, Intel Xeon).", "HSE06 single point, 3 runs (160 atoms): 380 to 467 s each on 16 vCPUs (AMD EPYC)."]}